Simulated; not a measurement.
{"reaction": "Mo(NtBu)2(NEtMe)2 → Mo(NtBu)2(NEtMe) + NEtMe", "what": "Loss of NEtMe from bis(tert-butylimido)bis(ethylmethylamido)molybdenum as a radical, in the gas", "ligands": {"NtBu": "tert-butylimido", "NEtMe": "ethylmethylamido"}, "about": "Each species is calculated as one uncharged molecule in vacuum, in its lowest form found, whatever its form in a real solid, liquid or vapour. Molecules are chosen to fill series, and some have never been made.", "series": ["Loss of X from Mo(NtBu)2X2 as a radical, in the gas"], "method": {"program": "The DFT code, in Gaussian basis sets, with all electrons and scalar relativity (X2C).", "structures": "Shapes, conformers and spins were searched with the learned potential OrbMol-v2. The lowest few of each spin were then relaxed in PBE0-D3(BJ), which also gave the harmonic vibrations. That used x2c-TZVPPall on C and H, and the energies' basis on other atoms.", "energies": "Single points on those structures, each with a search for lower electronic states, in x2c-TZVPPall (quadruple zeta from K on) with added diffuse functions, and with no counterpoise correction. Open shells are unrestricted, and so is a singlet where that lowers it. Each species has the spin that is lowest in ωB97M-V, which is the main method. ωB97M(2) is a double hybrid. Its second-order term can fail badly for a partly filled d shell, above all in the first row.", "thermal_terms": "An ideal gas at 1 bar, of rigid rotors with PBE0-D3(BJ)'s unscaled harmonic vibrations. The entropy of modes under about 100 cm⁻¹ is damped by Grimme's formula. Only one conformer counts, so entropies and free energies of floppy molecules are rough. All the methods share these terms, and the spin–orbit shift.", "charges_and_bond_orders": "Intrinsic charges and spin populations come from the DFT code's own form of intrinsic atomic orbitals, and bond orders are Wiberg–Mayer indices in similar orbitals.", "spin_orbit_coupling": "Its shift is that of self-consistent two-component PBE0, in a triple-zeta basis with spin–orbit core potentials on heavy atoms. A light degenerate radical has its first-order lowering instead, and a free F, Cl or Br atom has its hydride's shift plus that lowering (an atom's from the DFT code's built-in PBE atom)."}, "check_against_measurements": "This reaction counts as unchecked, as the check had too few cases like it. On 30 measured transition metals' bond enthalpies (nearly all to F, Cl or methyl, and none of them to Zr or Hf), ωB97M-V is off by a mean of 18 kJ/mol (4.8%), and passes the marks that were set beforehand.", "check_of_the_search": "Of 139 random reactions that were searched again, with 2.5 times the effort and other random starts, 0 of 263 species and 2 of 32 saddles came out over 4 kJ/mol lower. The largest fall in a barrier was 41 kJ/mol (13%). The reaction enthalpies moved by a mean of 0.1 kJ/mol (0.04%). That leaves out 1 whose repeat hadn't ended.", "products_less_reactants": {"enthalpy_at_298_K_kJ_per_mol": {"ωB97M-V": 301.1, "PBE0-D3(BJ)": 302.9, "r²SCAN-D4": 296.0, "ωB97M(2)": 318.8}, "agreement": "The 4 values agree on its sign. They span 23 kJ/mol, or 8% of ωB97M-V's.", "its_parts_kJ_per_mol": {"ωB97M-V electronic energy": 313.0, "spin–orbit shift": -0.1, "PBE0-D3(BJ) zero-point energy": -12.7, "heating to 298 K": 0.8}, "PBE0-D3(BJ)_entropy_at_298_K_J_per_mol_K": 214, "ωB97M-V_Gibbs_energy_at_1_bar_kJ_per_mol": {"298 K": 237, "500 K": 192, "700 K": 147}, "D3(BJ)_dispersion's_part_of_PBE0's_value_kJ_per_mol": 31.9}, "the_broken_bond_in_PBE0-D3(BJ)": {"ligand": "NEtMe", "distances_Å": {"Mo–N": 1.96}, "bond_order": 0.86, "relaxed_force_constant_N_per_m": 330, "ligand's_intrinsic_charge_e": -0.29, "ligand's_Bader_charge_e": -0.46, "electronic_energy_to_part_the_unrelaxed_fragments_kJ_per_mol": 338, "their_relaxation_afterwards_kJ_per_mol": {"the rest": -15, "the ligand": -9}}, "ceilings_on_the_rate": {"method": "A rough ceiling, as no path was searched: the equilibrium constant, times the rate at which the two products would rejoin if every collision of hard spheres 5 Å across did so, and at most kT/h. A barrier to rejoining, a change of spin or the need to line up makes the real rate lower, perhaps by powers of ten. It's the forward rate alone, in the high-pressure limit, so a small molecule at a reactor's pressure can be far slower, and a surface far faster. The rates aren't checked against measurements, and an error of 10 kJ/mol changes one 8-fold at 300 °C. The methods share their entropies, whose error can be tenfold too, and isn't in the spread.", "200 °C": {"log10_of_the_rate_per_s": {"ωB97M-V": -12.1, "PBE0-D3(BJ)": -12.3, "r²SCAN-D4": -11.6, "ωB97M(2)": -14.1}, "spread_across_methods_in_powers_of_ten": 2.5, "in_ωB97M-V": {"set_by": "the products' parting", "ΔH_kJ_per_mol": 299, "log10_of_the_prefactor_of_exp(−ΔH/RT)_per_s": 20.9}}, "300 °C": {"log10_of_the_rate_per_s": {"ωB97M-V": -6.3, "PBE0-D3(BJ)": -6.5, "r²SCAN-D4": -5.8, "ωB97M(2)": -7.9}, "spread_across_methods_in_powers_of_ten": 2.1, "in_ωB97M-V": {"set_by": "the products' parting", "ΔH_kJ_per_mol": 298, "log10_of_the_prefactor_of_exp(−ΔH/RT)_per_s": 20.9}}, "400 °C": {"log10_of_the_rate_per_s": {"ωB97M-V": -2.2, "PBE0-D3(BJ)": -2.3, "r²SCAN-D4": -1.8, "ωB97M(2)": -3.6}, "spread_across_methods_in_powers_of_ten": 1.8, "in_ωB97M-V": {"set_by": "the products' parting", "ΔH_kJ_per_mol": 297, "log10_of_the_prefactor_of_exp(−ΔH/RT)_per_s": 20.8}}}, "species": [{"species": "Mo(NtBu)2(NEtMe)2", "name": "bis(tert-butylimido)bis(ethylmethylamido)molybdenum", "formula": "C14H34MoN4", "spin": "singlet", "starts_relaxed": {"by the learned potential": 52, "by DFT, until clearly higher": 2}, "in_PBE0-D3(BJ)": {"bonds_to_the_centre": [{"ligand": "NtBu", "count": 2, "distances_Å": {"Mo–N": 1.739}, "bond_order": 1.8, "relaxed_force_constant_N_per_m": 646, "ligand's_intrinsic_charge_e": -0.41}, {"ligand": "NEtMe", "count": 2, "distances_Å": {"Mo–N": 1.959}, "bond_order": 0.86, "relaxed_force_constant_N_per_m": 331, "ligand's_intrinsic_charge_e": -0.29}], "angles_degrees": {"N–Mo–N": [107, 108, 112, 115]}, "centre's_charge_e": {"intrinsic": 1.4, "Bader": 2.31}, "dipole_moment_D": 0.21, "highest_filled_level_eV": -5.48, "orbital_gap_eV": 5.01, "zero_point_energy_kJ_per_mol": 1243.4, "entropy_at_298_K_J_per_mol_K": 731, "strongest_harmonic_infrared_bands_[cm⁻¹,km/mol]": [[1025, 200], [1274, 442], [2982, 245], [3048, 226], [3128, 219]], "atoms_Å": "Mo 0.000 0.000 0.000; C -0.104 -3.653 -1.218; C -0.853 -3.015 -0.048; C -2.345 -3.332 -0.148; C -0.296 -3.534 1.276; N -0.687 -1.593 -0.115; H -0.223 -4.738 -1.206; H 0.959 -3.415 -1.161; H -0.487 -3.271 -2.166; H -2.751 -2.950 -1.086; H -2.888 -2.866 0.676; H -2.515 -4.411 -0.110; H -0.430 -4.615 1.353; H -0.808 -3.060 2.115; H 0.768 -3.307 1.354; C 3.897 0.805 0.892; C 2.930 -0.370 1.049; C 3.418 -1.560 0.226; C 2.817 -0.760 2.522; N 1.640 0.041 0.579; H 4.894 0.535 1.247; H 3.970 1.099 -0.156; H 3.545 1.664 1.465; H 4.410 -1.876 0.557; H 2.731 -2.400 0.333; H 3.472 -1.296 -0.831; H 2.115 -1.587 2.641; H 2.453 0.083 3.111; H 3.790 -1.065 2.915; C -2.888 -0.082 2.547; C -2.507 0.802 1.370; N -1.082 1.043 1.257; C -0.571 1.982 2.225; H -2.396 -1.053 2.457; H -2.592 0.362 3.498; H -3.968 -0.243 2.577; H -2.862 0.338 0.447; H -3.026 1.768 1.446; H -0.701 1.630 3.257; H 0.492 2.149 2.063; H -1.085 2.949 2.140; C 2.114 1.362 -2.917; C 0.888 1.837 -2.154; N -0.031 0.772 -1.801; C -0.811 0.283 -2.912; H 1.844 0.891 -3.863; H 2.779 2.200 -3.140; H 2.665 0.634 -2.319; H 1.211 2.342 -1.240; H 0.349 2.590 -2.746; H -1.505 -0.484 -2.575; H -0.185 -0.156 -3.701; H -1.394 1.095 -3.368"}}, {"species": "Mo(NtBu)2(NEtMe)", "name": "bis(tert-butylimido)(ethylmethylamido)molybdenum", "formula": "C11H26MoN3", "spin": "doublet", "⟨S²⟩_in_ωB97M-V": 0.761, "starts_relaxed": {"by the learned potential": 48, "by DFT, until clearly higher": 2}, "in_PBE0-D3(BJ)": {"bonds_to_the_centre": [{"ligand": "NtBu", "count": 2, "distances_Å": {"Mo–N": 1.742}, "bond_order": 1.84, "relaxed_force_constant_N_per_m": 638, "ligand's_intrinsic_charge_e": -0.43}, {"ligand": "NEtMe", "count": 1, "distances_Å": {"Mo–N": 1.969}, "bond_order": 0.9, "relaxed_force_constant_N_per_m": 313, "ligand's_intrinsic_charge_e": -0.28}], "angles_degrees": {"N–Mo–N": [116, 117, 121]}, "centre's_charge_e": {"intrinsic": 1.13, "Bader": 1.89}, "centre's_intrinsic_spin_population": 1.14, "dipole_moment_D": 0.94, "highest_filled_level_eV": -5.55, "orbital_gap_eV": 3.7, "zero_point_energy_kJ_per_mol": 953.0, "entropy_at_298_K_J_per_mol_K": 630, "strongest_harmonic_infrared_bands_[cm⁻¹,km/mol]": [[1267, 387], [1319, 143], [2991, 142], [3043, 116], [3133, 222]], "atoms_Å": "Mo 0.000 0.000 0.000; C 3.880 -1.048 0.739; C 3.134 0.082 0.030; C 3.385 1.406 0.749; C 3.590 0.180 -1.425; N 1.729 -0.207 0.052; H 3.687 -2.000 0.240; H 3.546 -1.130 1.775; H 4.957 -0.866 0.735; H 2.855 2.215 0.245; H 4.452 1.640 0.761; H 3.028 1.352 1.778; H 3.388 -0.755 -1.949; H 4.662 0.384 -1.477; H 3.053 0.981 -1.935; C -2.026 3.294 -1.315; C -0.619 2.968 -0.813; C -0.309 3.784 0.441; C 0.407 3.269 -1.903; N -0.568 1.576 -0.472; H -2.765 3.078 -0.542; H -2.103 4.349 -1.586; H -2.263 2.691 -2.193; H -1.031 3.563 1.228; H -0.350 4.853 0.221; H 0.688 3.541 0.813; H 1.412 3.036 -1.549; H 0.373 4.323 -2.188; H 0.208 2.662 -2.787; C -3.189 0.161 1.046; C -2.430 -0.992 1.661; N -1.076 -1.156 1.176; C -0.438 -2.289 1.821; H -3.247 0.065 -0.040; H -4.206 0.185 1.443; H -2.707 1.113 1.267; H -2.974 -1.929 1.475; H -2.405 -0.873 2.755; H -0.987 -3.215 1.606; H 0.586 -2.409 1.471; H -0.418 -2.162 2.912"}}, {"species": "NEtMe", "name": "ethylmethylaminyl radical", "formula": "C3H8N", "smiles": "CC[N]C", "spin": "doublet", "⟨S²⟩_in_ωB97M-V": 0.754}], "run_times": ["search over shapes, conformers and spins, with the learned potential OrbMol-v2, 3 runs (12 to 53 atoms): 22 to 939 s each on 4 vCPUs (AMD EPYC, Intel Xeon).", "PBE0-D3(BJ) relaxations and vibrations, in the DFT code (53 atoms): 748 s on 32 vCPUs (AMD EPYC).", "single points in four functionals, with PBE0's charges and bond orders, in the DFT code (53 atoms): 303 s on 32 vCPUs (AMD EPYC).", "PBE0-D3(BJ) relaxations and vibrations, in the DFT code (41 atoms): 1,323 s on 16 vCPUs (AMD EPYC).", "single points in four functionals, with PBE0's charges and bond orders, in the DFT code (41 atoms): 656 s on 16 vCPUs (AMD EPYC).", "PBE0-D3(BJ) relaxations and vibrations, in the DFT code (12 atoms): 32 s on 4 vCPUs (AMD EPYC).", "single points in four functionals, with PBE0's charges and bond orders, in the DFT code (12 atoms): 47 s on 4 vCPUs (AMD EPYC).", "PBE0 single points without and with spin–orbit coupling, in the DFT code, 2 runs (41 to 53 atoms): 76 to 251 s each on 16 vCPUs (AMD EPYC).", "PBE0 single points without and with spin–orbit coupling, in the DFT code (12 atoms): 33 s on 4 vCPUs (AMD EPYC).", "PBE0-D3(BJ) single points of the two unrelaxed fragments, in the DFT code (41 atoms): 39 s on 16 vCPUs (AMD EPYC)."]}